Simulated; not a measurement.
{"formula": "Sc2ZrIr3", "space_group": "Cmmm", "property": "relaxed structure and formation energy", "method": {"name": "r²SCAN", "program": "our DFT code", "known_error": "On alloys and other crystals with few anions or none in our tests, it missed measured formation enthalpies by 0.05 eV per atom and volumes by 1.5% on average. Its competing phases and elements may have used any of our builds. Put on one zero, their energies agreed within 0.13 meV per atom in nine of ten, but about one magnetic run in fifty ended in another state."}, "notes": ["A learned potential took the relaxation's first steps, and DFT finished it. No distortion of lower symmetry was looked for, except any that an order of spins or orbitals brings, so the crystal may be unstable against one.", "The values with spin–orbit coupling rest on a further run, with no atom moved. All the others leave it out. In our tests on six compounds, our DFT code and VASP differed by 0.01 eV per atom on average in the coupling's effect on the formation energy.", "The hull is built from a list of measured and predicted phases of these elements, in the same method. Most of those were relaxed by a learned potential and then loosely by DFT, which in a few left the potential's cell as it was.", "In our tests the cohesive energies of 22 transition metals missed by 0.4 eV per atom on average, and a compound carries its elements' errors in proportion.", "The states at the Fermi level are averaged over about 0.1 eV.", "A label such as Ir1 counts that element's sites, in the structure's order.", "The formation energy is relative to hcp Sc (ferromagnetic in r²SCAN, unlike the real metal; the moments lower that metal by about 40 meV per Sc atom), ω-Zr (lower in r²SCAN than its usual form) and fcc Ir.", "Our list of phases has no other structure of this formula, so none was compared."], "structure": {"cell": {"a": 4.453, "b": 13.353, "c": 3.442}, "sites": [["Sc", "4i", 0, 0.3309, 0], ["Zr", "2a", 0, 0, 0], ["Ir", "2c", 0.5, 0, 0.5], ["Ir", "4j", 0, 0.1652, 0.5]], "relaxed_in": "r²SCAN", "before_relaxation": {"source": "a calculated one from the Alexandria database", "space_group": "Cmmm", "cell": {"a": 4.47, "b": 13.392, "c": 3.476}, "sites": [["Sc", "4i", 0, 0.3311, 0], ["Zr", "2a", 0, 0, 0], ["Ir", "2c", 0.5, 0, 0.5], ["Ir", "4j", 0, 0.1656, 0.5]]}}, "values": {"formation_energy_eV_per_atom": -1.045, "energy_above_hull_meV_per_atom": 27, "cohesive_energy_eV_per_atom": 6.9, "band_gap_eV": 0.0, "states_at_fermi_level_per_eV_per_atom": 0.34, "unenhanced_sommerfeld_coefficient_mJ_per_K2_per_mol_of_atoms": 0.8, "density_g_per_cm3": 12.3, "volume_Å3_per_atom": 17.05, "magnetic_order": "none", "formation_energy_with_spin_orbit_eV_per_atom": -1.028, "band_gap_with_spin_orbit_eV": 0.0, "states_at_fermi_level_with_spin_orbit_per_eV_per_atom": 0.33, "dimensions_of_bonding": 3, "is_polar": false, "nearest_neighbours_Å": {"Sc–Ir": 2.8, "Zr–Ir": 2.8}, "neighbours": {"Sc": "8 Ir (2 at 2.80, 4 at 2.81 and 2 at 2.84 Å), 4 Sc (2 at 3.10 and 2 at 3.44 Å) and 2 Zr at 3.17 Å", "Zr": "8 Ir (4 at 2.80 and 4 at 2.81 Å), 4 Sc at 3.17 Å and 2 Zr at 3.44 Å", "Ir1": "4 Zr at 2.81 Å, 4 Sc at 2.84 Å and 4 Ir at 3.13 Å", "Ir2": "2 Zr at 2.80 Å, 6 Sc (2 at 2.80 and 4 at 2.81 Å) and 4 Ir (2 at 3.13 and 2 at 3.18 Å)"}, "lowest_mixture_of_other_formulas": [{"formula": "ScIr", "space_group": "Pm-3m", "share_of_atoms": 0.667, "formation_energy_eV_per_atom": -1.122, "structure_is_from": "the Materials Project"}, {"formula": "ZrIr", "space_group": "Cmcm", "share_of_atoms": 0.333, "formation_energy_eV_per_atom": -0.972, "structure_is_from": "the Materials Project"}], "energy_above_that_mixture_meV_per_atom": 27}, "notes_on_the_results": {"notes": ["No lower state came from starting with parallel spins."]}, "run_times": {"relaxation_and_ground_state": ["The learned potential PET-MAD, first guess at the structure, which DFT may not use (6 atoms): 8 s on 4 vCPUs (AMD EPYC).", "Our DFT code, r²SCAN single point, 5 runs (6 atoms): from 9 s (320 k-points, light settings) to 18 s (864 k-points) on 4 vCPUs (Intel Xeon), summing to 64 s.", "Our DFT code, r²SCAN relaxation (6 atoms, 384 k-points, 5 steps): 17 s on 4 vCPUs (Intel Xeon).", "Our DFT code, r²SCAN relaxation (6 atoms, 864 k-points, 5 steps): 8 s on 16 vCPUs (AMD EPYC).", "Our DFT code, r²SCAN single point with band energies (6 atoms, 432 k-points, bands at 358 k-points): 4 s on 16 vCPUs (AMD EPYC).", "Our DFT code, r²SCAN single point with density of states (6 atoms, 243 k-points, 1,944-point k-mesh for the density of states): 12 s on 4 vCPUs (Intel Xeon).", "Our DFT code, r²SCAN+SOC single point with density of states (6 atoms, 243 k-points, 1,944-point k-mesh for the density of states): 21 s on 16 vCPUs (Intel Xeon).", "Together these used 16 vCPU-minutes."]}}